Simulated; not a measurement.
{"formula": "Fe", "space_group": "Im-3m", "property": "sound speeds, the Debye temperature, and rough estimates of the thermal conductivity", "method": {"name": "Christoffel's equation for sound, starting from the crystal as relaxed in vdW-DF3-opt2", "program": "VASP 6.6.1", "in_general": "The elastic constants, from strained cells in the ground state's own method, give the speeds and the Debye temperature. Cahill's model gives the conductivity of a glass, and Slack's formula a rough one for the crystal, with no scattering calculated and the anharmonicity guessed from Poisson's ratio. In our test on 51 measured crystals, with r²SCAN's elastic constants, Slack's was typically off by a factor of 2.6, either way. The ground state's own program gives the stresses. Our own scripts fit the elastic constants to them, and apply the published formulas."}, "structure": {"cell": {"a": 2.806}, "sites": [["Fe", "2a", 0, 0, 0]], "relaxed_in": "vdW-DF3-opt2", "starting_structure": "a measured one from the Crystallography Open Database"}, "values": {"longitudinal_sound_speed_of_a_polycrystal_in_km/s": null, "shear_sound_speed_of_a_polycrystal_in_km/s": null, "Debye_mean_of_the_sound_speeds_in_km/s": null, "highest_sound_speed_in_any_direction_in_km/s": null, "lowest_sound_speed_in_any_direction_in_km/s": null, "acoustic_impedance_of_a_polycrystal_in_MRayl": null, "Debye_temperature_from_the_elastic_constants_in_K": null, "least_lattice_thermal_conductivity_at_300_K_by_Cahill's_model_in_W/(m_K)": null, "lattice_thermal_conductivity_at_300_K_by_Slack's_formula_in_W/(m_K)": null}, "notes_on_the_results": {"notes": ["Sound, from the elastic constants by VASP's vdW-DF3-opt2: not settled. A strained cell lies 1.8 meV per atom lower than it would if its stress were linear in the strain, so the stresses give no reliable elastic constants. That can happen where a strain lets an open shell's orbitals or spins settle into another state, or where the crystal is near an instability."]}, "run_times": {"this_calculation": ["The learned potential PET-OMat, finite-difference Hessian to precondition DFT's relaxation, 3 runs (1 atom): 1 s each on 4 vCPUs (AMD EPYC), summing to 3 s.", "VASP, vdW-DF3-opt2 relaxation in a fixed cell for the elastic constants, 3 runs (1 atom, 33×33×33 k-mesh, spin-polarised, 1 step): 79 s to 4.2 min each on 16 vCPUs, summing to 9.8 min.", "Together these used 2.6 vCPU-hours."]}}